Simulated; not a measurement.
{"material": "amorphous Ga₂O₃", "defect": "interstitial Li", "method": "These results are calculated by density functional theory, in the hybrid HSE06 unless a key names another functional. The film is modelled by 6 periodic cells, with no surface, which were chosen from 8 for a low energy and a wide gap. First the learned potential PET-MAD-S 1.6 quenched them from the melt at about 50 K/ps, with springs to keep hot anions from pairing. r²SCAN then aged each by keeping whichever of over 100 local disturbances lowered it, and r²SCAN+rVV10 relaxed it to zero stress. Plain r²SCAN then relaxed its atoms once more. Each site is a random hollow of a cell. The film only relaxes about the defect, and isn't melted or annealed with it, so an impurity that was there during growth may be bonded otherwise. The search can move the defect by a bond or more, and to another place at each charge. Our plane-wave PAW DFT code relaxed each charge at fixed volume and spin, first in r²SCAN (500 eV) from distorted starts and from the neighbouring charges' structures, and then in HSE06 (450 eV) from the best of those, at the k-point (¼, ¼, ¼), with Γ too for the band edges. Spin–orbit coupling and zero-point motion are left out. Charged cells have Kumagai and Oba's correction, and vertical levels that of Gake et al., both in our own code, with the film's dielectric constants from perturbation theory in r²SCAN, at Γ in one to three of its cells.", "known_error": "In our tests, mostly on vacancies, H and main-group guests in oxides and nitrides, a site's thermodynamic level in HSE06 moved by 0.05 eV in VASP at the same structures (root mean square), by 0.2 in a cell four times as large, and by 0.2 with 60% more starts, which moved a mean of six sites by 0.1. Most hardly moved, and a few by 1 eV or more. Those starts moved HSE06's vertical levels by 0.4 eV, and formation energies in both HSE06 and r²SCAN by 0.2, apart from two sites in Si₃N₄. Where we compared them, HSE06's gaps of such cells lay from about 1.5 eV under measured ones (SiO₂ and AlN) to about 1 over (Nb₂O₅), so whether a level near an edge is in a real film's gap isn't settled.", "check_against_measurements": "In HSE06, eleven vertical levels in amorphous oxides were 0.9 eV from measured absorption, photoemission and detrapping energies (root mean square), which misses our bar of 0.6, though an absorption also has the attraction that these leave out. The error in a change was 1.2 eV, against 2.1 for predicting none. HSE06's thermodynamic levels in two silicate glasses failed against redox potentials in melts: under 80% of pairs were in order, and changes were worse than predicting none. A melt compensates each charge and these cells don't, and the errors follow the defect's charge, by about 1 eV for each unit.", "definitions": "A level is the Fermi level at which two relaxed charges are equal in energy, whatever barrier lies between them. A vertical level keeps the atoms of its first charge, and has no attraction between electron and hole. Each method's edges are its own highest filled and lowest empty levels of the same cell with nothing added. They can be tail states, and they and the film's own traps can lie on the miscoordinated atoms that a fast quench leaves. U is the level at which a charge gains an electron less that at which it loses one. It is given only at sites where every carrier is on or beside the defect, and the spin on the Li changes in both steps with no bond between anions made or broken, so its mean needn't be the difference of the mean levels. A carrier counts as spread if under about half of it lies in a sphere of 15 atoms' volume. So small a cell can't hold a shallow, hydrogen-like state. A state with no unpaired electron is spin-restricted. Each method has its own state of each charge, which is the lowest that it found, except that one with a spread carrier has to be 0.7 eV lower to count, and one with a carrier trapped elsewhere 0.5 eV. Charges that weren't tried can be lower, as the film itself can trap further carriers. A bond is any contact within 0.45 Å of the covalent radii's sum that no third atom bridges at over 80°. Formation energies have the Fermi level at the method's own valence edge, and exchange atoms with bcc Li. They leave out what the glass itself gained, where undoing the defect shows a gain. If the Li held all the change, its formal valence would be the charge. An atom's spin or share is that in its Voronoi cell.", "charges_tried": ["+1", "0"], "site": "4 of 6", "place_angstrom": [1.2, 3.01, 3.03], "the_host_cells_atoms_by_number_of_bonds_in_r2scan": {"Ga": {"4": 15, "5": 23, "6": 4}, "O": {"3": 53, "4": 10}}, "structure_before_relaxing_made_from_the_r2scan_host": {"lattice_angstrom": [[10.569, -0.073, -0.268], [-0.071, 10.594, 0.08], [-0.266, 0.076, 10.57]], "positions_angstrom": {"Ga1": [5.75, 8.42, 4.75], "Ga2": [0.6, 3.63, 4.98], "Ga3": [1.84, 9.27, 3.07], "Ga4": [3.6, 7.51, 6.93], "Ga5": [6.19, 9.57, 7.2], "Ga6": [1.08, 9.78, 0.24], "Ga7": [9.38, 9.26, 2.07], "Ga8": [5.06, 2.81, 3.34], "Ga9": [3.12, 1.49, 0.92], "Ga10": [7.86, 6.61, 6.37], "Ga11": [5.91, 2.19, 6.37], "Ga12": [7.28, 0.48, 4.23], "Ga13": [10.01, 6.97, 4.43], "Ga14": [1.47, 3.83, 9.96], "Ga15": [7.93, 7.07, 0.19], "Ga16": [7.8, 3.69, 4.24], "Ga17": [5.35, 0.47, 9.79], "Ga18": [3.54, 5.74, 9.87], "Ga19": [9.54, 4.31, 1.7], "Ga20": [6.12, 4.52, 1.06], "Ga21": [9.98, 2.07, 9.99], "Ga22": [9.15, 9.82, 6.56], "Ga23": [0.94, 1.61, 7.55], "Ga24": [0.95, 8.21, 8.66], "Ga25": [3.84, 2.69, 8.31], "Ga26": [8.58, 10.05, 9.67], "Ga27": [7.16, 2.46, 9.34], "Ga28": [0.76, 6.53, 0.89], "Ga29": [4.34, 7.13, 2.34], "Ga30": [9.33, 5.62, 9.03], "Ga31": [4.71, 10.16, 2.38], "Ga32": [2.49, 4.43, 2.23], "Ga33": [7.83, 1.65, 1.48], "Ga34": [2.11, 6.01, 4.49], "Ga35": [7.45, 6.41, 3.06], "Ga36": [10.12, 1.03, 3.78], "Ga37": [4.97, 4.96, 5.73], "Ga38": [6.31, 5.44, 8.51], "Ga39": [8.95, 3.47, 7.28], "Ga40": [2.84, 1.27, 5.24], "Ga41": [1.12, 9.18, 5.79], "Ga42": [4.0, 8.6, 9.93], "O43": [0.43, -0.04, 6.88], "O44": [8.92, 7.64, 2.99], "O45": [-0.41, 0.32, 0.46], "O46": [7.54, 6.81, 8.97], "O47": [5.89, 4.25, 4.35], "O48": [6.12, 6.02, 6.78], "O49": [4.56, 4.07, 2.01], "O50": [2.29, 5.37, 0.38], "O51": [9.59, 3.0, 3.75], "O52": [5.73, 6.98, 3.63], "O53": [3.86, 1.63, 9.93], "O54": [7.19, 0.71, 10.33], "O55": [4.38, 1.34, 2.3], "O56": [2.17, 10.56, 1.52], "O57": [2.04, 2.95, 1.13], "O58": [0.43, 5.53, 5.16], "O59": [4.7, 8.76, 6.19], "O60": [2.31, 4.08, 4.12], "O61": [7.86, 4.58, 2.51], "O62": [4.3, 7.1, 0.54], "O63": [6.68, 6.37, 1.3], "O64": [6.91, 2.1, 3.29], "O65": [10.26, 9.3, 9.02], "O66": [3.53, 6.12, 5.72], "O67": [3.68, 8.76, 2.95], "O68": [2.22, 9.07, 9.74], "O69": [0.75, 8.31, 1.51], "O70": [6.37, 0.44, 5.93], "O71": [5.17, 9.58, 8.74], "O72": [8.52, 0.3, 2.54], "O73": [7.92, 9.82, 7.95], "O74": [8.43, 8.77, 0.51], "O75": [5.74, 1.76, 8.3], "O76": [0.14, 10.06, 3.44], "O77": [9.33, 5.82, 0.39], "O78": [2.75, 1.69, 7.1], "O79": [1.07, 1.89, 9.39], "O80": [8.8, 1.91, 8.52], "O81": [5.22, 4.94, 9.88], "O82": [4.89, 3.67, 7.04], "O83": [0.3, 6.75, 9.53], "O84": [6.77, 2.88, 0.52], "O85": [4.49, 2.01, 4.93], "O86": [3.97, 7.07, 8.64], "O87": [7.25, 8.35, 5.93], "O88": [0.05, 3.09, 6.8], "O89": [1.87, 8.08, 7.09], "O90": [2.86, 4.19, 8.85], "O91": [5.04, 9.78, 0.63], "O92": [2.44, 10.11, 4.85], "O93": [8.91, 0.4, 5.08], "O94": [0.57, 5.19, 2.26], "O95": [6.11, 9.78, 3.55], "O96": [9.38, 2.64, 0.97], "O97": [9.92, 8.24, 5.85], "O98": [7.6, 4.12, 8.68], "O99": [9.11, 5.48, 7.18], "O100": [8.26, 5.86, 4.7], "O101": [1.15, 1.82, 4.69], "O102": [10.25, 3.99, 9.39], "O103": [7.62, 3.04, 6.01], "O104": [1.25, 7.81, 4.33], "O105": [2.91, 6.18, 2.83], "Li106": [1.2, 3.01, 3.03]}}, "gap_in_hse06_ev": 3.67, "gap_in_r2scan_ev": 2.52, "levels": [{"charges": "+1/0", "above_valence_edge_in_hse06_ev": null, "below_conduction_edge_in_hse06_ev": null, "notes_on_hse06": ["Here there is no value, as a carrier is spread over the cell at charge 0."]}], "states_in_hse06": [{"charge": "+1", "unpaired_electrons": 0, "lowest_of_the_charges_tried_at_fermi_levels": "throughout the gap", "formation_energy_in_r2scan_ev": -4.02, "correction_included_in_hse06_ev": 0.22, "bonds_of_the_added_Li": "O at 1.95, O at 1.97, O at 2.06, O at 2.27, O at 2.32 Å", "unpaired_electrons_tried_in_either_method": [0], "starts": {"HSE06": 1, "r²SCAN": 6}, "largest_force_ev_per_angstrom": 0.054, "relaxed_positions_of_atoms_that_moved_over_0.15_angstrom": {"Ga7": [9.23, 9.28, 2.15], "Ga36": [10.18, 1.02, 4.1], "O51": [9.61, 2.86, 3.88], "O56": [2.07, 10.68, 1.5], "O61": [8.01, 4.58, 2.6], "O72": [8.3, 0.2, 2.5], "O76": [0.09, 10.26, 3.28], "O93": [8.84, 0.27, 5.08], "O96": [9.51, 2.56, 1.05], "Li106": [0.61, 1.2, 1.89]}}, {"charge": "0", "unpaired_electrons": 1, "carriers": "some spread over the cell", "bonds_of_the_added_Li": "O at 1.94, O at 1.97, O at 2.08, O at 2.27, O at 2.30 Å", "atoms_with_most_spin": [{"atom": "Ga10", "spin": 0.02, "from_the_added_atom_angstrom": 7.7, "bonds": "O at 1.86, O at 1.88, O at 1.88, O at 1.90 Å"}], "unpaired_electrons_tried_in_either_method": [1], "starts": {"HSE06": 2, "r²SCAN": 14}, "largest_force_ev_per_angstrom": 0.014, "relaxed_positions_of_atoms_that_moved_over_0.15_angstrom": {"Ga7": [9.24, 9.28, 2.15], "Ga36": [10.16, 1.03, 4.06], "O51": [9.6, 2.89, 3.87], "O56": [2.09, 10.67, 1.49], "O72": [8.32, 0.22, 2.51], "O76": [0.11, 10.26, 3.27], "O96": [9.5, 2.56, 1.04], "Li106": [0.65, 1.21, 1.87]}}]}